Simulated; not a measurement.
{"formula": "CsK2IrO4", "space_group": "I4/mmm", "property": "Mössbauer parameters", "of": {"nucleus": "193Ir"}, "method": {"name": "r²SCAN", "program": "dft", "known_error": "These runs use the DFT code's usual PAW data, as the ground state did."}, "notes": ["The hyperfine field rests on the calculated magnetic order, leaves out its orbital and dipolar parts, which can be as large, and isn't given as a value. It has hardly been tested at this nucleus, and may be several times off.", "Spin–orbit coupling is left out, which can move the gradients at and beside Ir. In our tests it moved some heavy elements' by next to nothing, and Bi's in Bi₂Se₃ by over half.", "The gradients are those of the magnetic state, whose order, uneven filling of the orbitals or slight distortion can give a site a gradient or an asymmetry that the structure's symmetry forbids.", "The gradient at Ir depends on how its open d shell is filled, which spin–orbit coupling, left out here, can change. In our tests on four salts of Fe with nearly degenerate d orbitals, the splittings were mostly 1.6 to 3 times too large.", "The remaining notes are on the crystal's structure and ground state.", "The magnetic orders were compared without spin–orbit coupling, which is strong on Ir, and can change which is lowest.", "r²SCAN can choose the wrong magnetic order, or give one to a crystal that really has none."], "caution": "The crystal's structure or ground state is in some doubt; see the notes after the results.", "structure": {"cell": {"a": 6.635, "c": 7.189}, "sites": [["Cs", "2a", 0, 0, 0], ["K", "4d", 0, 0.5, 0.25], ["Ir", "2b", 0, 0, 0.5], ["O", "8h", 0.3029, 0.3029, 0]], "relaxed_in": "r²SCAN", "starting_structure": "a calculated one from the Alexandria database"}, "values": {"sites": {"Ir": {"isomer_shift_mm_per_s": 2.93, "quadrupole_splitting_mm_per_s": 4.04, "Vzz_1e21_V_per_m2": 26.2, "asymmetry": 0, "Vzz_axis": "along c", "contact_hyperfine_field_T": null}}}, "ground_state": {"method": "r²SCAN", "program": "dft", "energy_above_hull_meV_per_atom": 55, "magnetic_order": "antiferromagnetic"}, "notes_on_the_results": {"notes": ["The parameters are for atoms at rest. Velocities are for the γ ray of 73 keV. The splitting has the sign of eQVzz, for the ground level's tabulated quadrupole moment Q of +751 mb (Stone, IAEA, INDC(NDS)-0833, 2021).", "At Ir the calculation gives a contact hyperfine field of size 29.6 T.", "By Löwdin's projections in the DFT code, Ir's d orbitals hold 6.81 electrons, and dxy + dx²−y² − (dxz + dyz)/2 − dz² is −1.13, with z along the axis of Vzz. These counts move charge from anions to cations, so they compare only between sites with like neighbours, and to about 0.03 electron. A positive imbalance makes Vzz more positive, but uneven p orbitals, which aren't counted, often outweigh it.", "The isomer shift is against Ir metal, from the density at the nucleus by a straight line that is fitted to the measured shifts of 7 sites. So few sites make the known error itself unsure, and five of them are complex ions, which we calculated in salts of our own choice.", "The remaining notes are on the crystal's structure and ground state.", "Without a U, the gap in r²SCAN of a compound with moments on an open d shell can be several times too narrow.", "We don't give the band gap with spin–orbit coupling, which is in doubt."]}, "run_times": {"this_property": ["r²SCAN single point with electric field gradients (16 atoms, 128 k-points, spin-polarised): 65 s on 4 vCPUs (Intel Xeon).", "r²SCAN single point (16 atoms, 128 k-points, spin-polarised): 30 s on 4 vCPUs (Intel Xeon).", "Together these used 6.3 vCPU-minutes."]}}